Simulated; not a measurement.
{"material": "amorphous SiO₂/largely crystalline HfO₂ with an oxide layer of 75% La and 25% Li", "family": "dipole layers between amorphous silica and largely crystalline hafnia", "design": {"dopant": "La", "codopant": "Li", "share": 25}, "added_cations_1e14_per_cm2": {"La": 5.44, "Li": 1.81}, "method": "Learned potentials made this structure. NEP89 quenched the two films, and PET-MAD relaxed them, and then, with every mass set to 25 u, melted the middle of the stack at 5000 K, held it at 3200 K for 4.5 ps, cooled it to 1400 K in 9 ps and then to 100 K, and relaxed it. r²SCAN at 500 eV (PAW, Γ point, dipole correction) then relaxed it for up to 12 steps, towards 0.12 eV/Å. Atoms tagged 0 stayed where the potentials put them, and those tagged 2 moved as one body. The undoped stacks' and crystalline oxides' values were calculated beforehand in the DFT code, with the same PAW files. A threshold shift is the vacuum step of a blank, which is the same stack with a layer of HfO₂, less this stack's.", "check_against_measurements": "This method missed its check: for six elements, differences between mean shifts were 0.32 V off, where 0.25 was allowed and predicting no change gives 0.44. That supports a large change's direction, and not its size. The other quantities are unchecked. No measured shift was compared for Li.", "limits": "There is no silicon channel, gate metal or fixed charge, and the layer was put at the interface by hand. The potentials have no explicit long-range electrostatics. PET-MAD's energies favour large dipoles more than r²SCAN's do, so it probably exaggerates differences between layers. The slab's free faces can set its gap. The melt's height is fixed by an assumed volume for each oxide, which the added thickness mostly repeats.", "note": "This is one small glass. Its step scatters from glass to glass by 0.6 to 1.2 V, depending on the layer, so only the mean of many is a prediction. A state's shares are as the DFT code divides it among the atoms, and another division would give other shares.", "zero_of_the_shifts": "The blank only adds HfO₂ to HfO₂, which should shift nothing, yet its vacuum step lies 0.26 ± 0.05 V from that of the stack with no layer, for an unknown cause. So the zero of these shifts is unsure by about that much, and those from the blank were mostly more negative than the measured ones.", "threshold_shift_of_all_cells_V": {"mean": -0.738, "standard_error": 0.068, "cells": 127, "mean_from_the_stack_with_no_layer": -0.471}, "r2SCAN": {"vacuum_step_hafnia_less_silica_eV": -0.38, "slab_gap_eV": 4.161, "highest_filled_state_shares": {"O": 0.95, "Si": 0.0, "Hf": 0.03, "La": 0.01, "Li": 0.0}, "lowest_empty_state_shares": {"O": 0.61, "Si": 0.2, "Hf": 0.02, "La": 0.15, "Li": 0.02}, "threshold_shift_V": -0.675, "largest_force_left_eV_per_angstrom": 0.084, "dopants": {"La": {"effective_coordination_number": 5.66, "oxygen_bond_angstrom": 2.441, "share_of_its_oxygens_on_Si": 0.39, "share_of_its_oxygens_on_Hf": 0.64}, "Li": {"effective_coordination_number": 3.7, "oxygen_bond_angstrom": 2.11, "share_of_its_oxygens_on_Si": 0.88, "share_of_its_oxygens_on_Hf": 0.25}}, "Si_O_Si_bridges": 41, "oxygens_on_one_Si": 14, "O_O_bonds": 0}, "structure_from_the_learned_potentials": {"cell_angstrom": [10.5, 10.5, 29.0], "elements": "O Si O O O Si Si Si Si O O Si O O Si O O Si O O O Si O O O O O Si Si Si O O O O O Si O Si O Si O O O Si Si O O O Si Si O O Si O Si O O O O O O Si O O Si O O O O O O Si Hf O O Hf O Hf O Hf O O Hf O Hf O O O O O Hf Hf Hf O O Hf O O O Hf O Hf O Hf O O O O Hf Hf Hf Hf O Hf O O O Hf O O O O O Hf O Hf O O O O Hf O O O O Hf O O O O O Hf O O O La La O La O O O La Li O La O O O O Li La", "tags": "000101101000011110101101111000110100010111000001100111101000011001010111222211211122221111112221221122221111221112222112212122111112211121222211111111111111111111", "positions_angstrom": [[9.705, 2.914, 5.36], [5.353, 4.503, 6.771], [2.316, 9.972, 5.885], [6.129, 3.955, 10.771], [0.91, 6.389, 7.701], [3.469, 4.596, 13.953], [4.672, 1.73, 13.903], [0.956, 6.766, 6.102], [5.826, 8.168, 10.396], [6.154, 0.969, 7.967], [7.594, 1.298, 5.798], [10.492, 2.656, 8.511], [0.578, 3.699, 7.415], [7.4, 8.606, 10.223], [6.055, 2.342, 11.067], [9.719, 8.712, 9.655], [1.522, 10.153, 10.471], [9.18, 1.547, 6.137], [1.615, 7.626, 9.795], [6.654, 5.392, 6.392], [10.064, 1.173, 11.084], [0.819, 9.002, 9.461], [1.204, 1.643, 8.889], [0.393, 1.302, 16.052], [4.785, 8.791, 14.538], [4.476, 3.332, 14.427], [0.978, 5.191, 17.392], [7.882, 5.614, 7.397], [3.874, 9.891, 6.422], [2.011, 6.292, 8.887], [4.17, 6.012, 14.276], [8.796, 6.384, 10.661], [5.508, 2.968, 6.254], [5.911, 6.545, 9.846], [10.183, 0.298, 5.787], [0.75, 9.684, 6.35], [4.953, 0.424, 5.719], [8.518, 7.537, 9.618], [9.308, 1.839, 7.736], [2.081, 4.128, 11.284], [0.986, 8.405, 12.695], [1.973, 2.459, 11.142], [0.666, 5.363, 5.278], [6.073, 1.426, 6.401], [3.725, 6.947, 6.584], [9.153, 5.271, 6.553], [5.13, 4.514, 8.392], [4.883, 1.687, 10.084], [9.026, 2.5, 11.07], [10.303, 4.247, 6.094], [4.221, 5.457, 6.127], [9.784, 3.288, 9.822], [1.116, 1.249, 10.477], [10.005, 9.749, 14.532], [6.259, 4.956, 9.485], [3.804, 10.355, 7.986], [8.776, 3.373, 12.343], [2.442, 7.147, 5.648], [4.506, 8.368, 6.347], [0.769, 9.697, 7.984], [0.193, 8.203, 5.885], [0.556, 8.503, 14.233], [6.792, 3.168, 16.999], [7.91, 7.113, 8.048], [4.909, 0.551, 8.936], [2.229, 4.96, 9.816], [7.689, 4.542, 8.618], [5.166, 9.575, 9.798], [3.37, 6.848, 8.18], [7.563, 1.734, 10.692], [1.982, 8.762, 15.009], [9.561, 0.404, 15.562], [0.884, 6.632, 23.283], [0.875, 2.63, 21.715], [0.884, 5.155, 21.899], [4.382, 1.378, 23.295], [1.122, 0.12, 18.838], [1.047, 3.456, 16.281], [2.633, 5.482, 23.715], [4.459, 4.838, 19.226], [7.126, 8.209, 15.748], [7.664, 5.142, 14.672], [6.131, 4.042, 22.189], [6.134, 0.23, 23.722], [0.88, 1.375, 23.295], [7.88, 10.409, 21.901], [4.45, 2.674, 18.669], [2.628, 4.166, 20.068], [10.158, 6.618, 19.597], [3.189, 6.543, 19.005], [5.709, 9.528, 16.183], [7.837, 3.39, 18.792], [7.882, 6.631, 23.286], [4.378, 7.879, 21.708], [0.882, 10.41, 21.894], [8.292, 3.364, 15.474], [2.63, 2.672, 23.669], [7.877, 2.632, 21.709], [4.367, 4.833, 17.223], [10.206, 1.276, 18.14], [6.134, 7.921, 23.663], [7.881, 1.38, 23.293], [4.383, 10.406, 21.906], [2.632, 4.04, 22.193], [9.352, 3.101, 17.251], [6.46, 0.094, 17.687], [0.838, 7.992, 17.582], [10.119, 3.937, 14.94], [6.131, 9.293, 22.191], [9.631, 9.296, 22.179], [0.79, 8.556, 19.448], [4.442, 8.098, 19.458], [2.8, 2.321, 16.389], [4.382, 6.626, 23.29], [2.625, 7.924, 23.66], [9.624, 2.676, 23.671], [7.877, 7.881, 21.7], [0.739, 4.842, 19.356], [2.741, 9.129, 20.065], [9.633, 5.486, 23.713], [4.381, 5.155, 21.9], [3.333, 4.354, 12.324], [9.632, 7.927, 23.65], [4.704, 2.886, 16.719], [4.378, 2.628, 21.71], [2.63, 9.292, 22.185], [6.308, 4.078, 19.983], [8.475, 1.434, 19.194], [7.897, 8.043, 18.583], [5.775, 6.531, 19.646], [7.861, 6.508, 19.8], [9.633, 0.232, 23.711], [6.132, 5.48, 23.714], [1.056, 2.805, 18.482], [9.577, 9.415, 20.048], [7.654, 10.002, 19.096], [2.627, 0.23, 23.714], [10.295, 7.149, 14.732], [7.881, 5.159, 21.898], [0.884, 7.881, 21.697], [6.129, 2.672, 23.664], [9.63, 4.044, 22.194], [6.026, 9.364, 20.096], [3.356, 0.884, 13.558], [5.272, 8.017, 11.891], [3.219, 9.12, 12.849], [2.681, 6.869, 16.505], [9.185, 10.281, 17.056], [2.755, 1.581, 19.675], [8.077, 5.383, 18.201], [2.2, 4.594, 14.952], [5.66, 1.927, 12.585], [9.158, 7.121, 16.771], [2.246, 0.717, 15.432], [5.309, 1.147, 15.311], [9.562, 5.524, 12.885], [9.528, 4.028, 20.024], [8.445, 1.402, 14.967], [4.456, 8.558, 17.465], [0.821, 4.714, 12.001], [8.486, 10.262, 10.393], [6.186, 6.978, 13.961]]}, "structure_after_r2SCAN": {"cell_angstrom": [10.5, 10.5, 29.0], "elements": "O Si O O O Si Si Si Si O O Si O O Si O O Si O O O Si O O O O O Si Si Si O O O O O Si O Si O Si O O O Si Si O O O Si Si O O Si O Si O O O O O O Si O O Si O O O O O O Si Hf O O Hf O Hf O Hf O O Hf O Hf O O O O O Hf Hf Hf O O Hf O O O Hf O Hf O Hf O O O O Hf Hf Hf Hf O Hf O O O Hf O O O O O Hf O Hf O O O O Hf O O O O Hf O O O O O Hf O O O La La O La O O O La Li O La O O O O Li La", "tags": "000101101000011110101101111000110100010111000001100111101000011001010111222211211122221111112221221122221111221112222112212122111112211121222211111111111111111111", "positions_angstrom": [[9.705, 2.914, 5.36], [5.353, 4.503, 6.771], [2.316, 9.972, 5.885], [6.145, 3.98, 10.746], [0.91, 6.389, 7.701], [3.42, 4.681, 13.702], [4.573, 1.792, 13.65], [0.956, 6.766, 6.102], [5.813, 8.156, 10.29], [6.154, 0.969, 7.967], [7.594, 1.298, 5.798], [10.492, 2.656, 8.511], [0.578, 3.699, 7.415], [7.386, 8.609, 10.201], [6.096, 2.365, 10.985], [9.71, 8.724, 9.641], [1.527, 10.161, 10.441], [9.18, 1.547, 6.137], [1.62, 7.628, 9.785], [6.654, 5.392, 6.392], [10.097, 1.215, 11.124], [0.809, 9.0, 9.461], [1.204, 1.643, 8.889], [0.259, 1.345, 15.647], [4.713, 8.926, 14.183], [4.398, 3.402, 14.158], [0.858, 5.319, 16.957], [7.882, 5.614, 7.397], [3.874, 9.891, 6.422], [2.011, 6.292, 8.887], [4.048, 6.119, 14.039], [8.774, 6.389, 10.608], [5.508, 2.968, 6.254], [5.929, 6.556, 9.734], [10.183, 0.298, 5.787], [0.75, 9.684, 6.35], [4.953, 0.424, 5.719], [8.513, 7.557, 9.588], [9.308, 1.839, 7.736], [2.091, 4.092, 11.133], [0.885, 8.363, 12.409], [2.062, 2.432, 11.072], [0.666, 5.363, 5.278], [6.073, 1.426, 6.401], [3.725, 6.947, 6.584], [9.153, 5.271, 6.553], [5.13, 4.514, 8.392], [4.889, 1.715, 10.045], [9.029, 2.525, 11.082], [10.303, 4.247, 6.094], [4.221, 5.457, 6.127], [9.773, 3.289, 9.813], [1.129, 1.258, 10.473], [9.839, 9.712, 14.207], [6.269, 4.963, 9.459], [3.804, 10.355, 7.986], [8.674, 3.38, 12.351], [2.442, 7.147, 5.648], [4.506, 8.368, 6.347], [0.769, 9.697, 7.984], [0.193, 8.203, 5.885], [0.537, 8.608, 13.948], [6.696, 3.324, 16.43], [7.91, 7.113, 8.048], [4.909, 0.551, 8.936], [2.235, 4.908, 9.68], [7.689, 4.542, 8.618], [5.177, 9.601, 9.773], [3.37, 6.848, 8.18], [7.594, 1.747, 10.612], [1.93, 9.099, 14.64], [9.43, 0.44, 15.185], [0.734, 6.858, 22.795], [0.725, 2.856, 21.227], [0.733, 5.382, 21.411], [4.232, 1.604, 22.807], [1.035, 0.298, 18.35], [0.949, 3.522, 15.941], [2.483, 5.708, 23.227], [4.326, 5.052, 18.793], [7.076, 8.376, 15.378], [7.703, 5.298, 14.241], [5.981, 4.268, 21.701], [5.984, 0.456, 23.234], [0.73, 1.601, 22.807], [7.73, 10.635, 21.413], [4.472, 2.876, 18.343], [2.49, 4.356, 19.584], [10.072, 6.838, 19.059], [3.027, 6.733, 18.548], [5.63, 9.683, 15.806], [7.712, 3.553, 18.226], [7.732, 6.857, 22.798], [4.228, 8.105, 21.22], [0.732, 10.636, 21.406], [8.231, 3.41, 14.89], [2.48, 2.898, 23.182], [7.727, 2.858, 21.222], [4.246, 4.959, 16.809], [10.037, 1.382, 17.74], [5.984, 8.147, 23.175], [7.731, 1.606, 22.806], [4.233, 10.632, 21.418], [2.482, 4.266, 21.706], [9.215, 3.172, 16.753], [6.345, 0.281, 17.292], [0.78, 8.226, 17.142], [10.083, 3.983, 14.543], [5.981, 9.519, 21.703], [9.481, 9.522, 21.692], [0.687, 8.771, 18.998], [4.287, 8.303, 18.995], [2.706, 2.341, 16.186], [4.232, 6.852, 22.802], [2.475, 8.15, 23.172], [9.474, 2.902, 23.183], [7.727, 8.107, 21.212], [0.589, 5.048, 18.91], [2.618, 9.353, 19.598], [9.483, 5.713, 23.225], [4.231, 5.381, 21.412], [3.355, 4.461, 12.082], [9.482, 8.153, 23.162], [4.628, 2.993, 16.392], [4.228, 2.854, 21.222], [2.48, 9.518, 21.698], [6.283, 4.412, 19.487], [8.309, 1.629, 18.752], [7.726, 8.178, 18.258], [5.592, 6.744, 19.182], [7.629, 6.526, 19.351], [9.483, 0.458, 23.223], [5.982, 5.706, 23.226], [0.833, 2.964, 18.095], [9.475, 9.68, 19.553], [7.512, 10.15, 18.706], [2.477, 0.456, 23.226], [10.529, 7.191, 14.578], [7.731, 5.385, 21.41], [0.734, 8.107, 21.209], [5.979, 2.899, 23.176], [9.48, 4.27, 21.706], [5.829, 9.583, 19.633], [3.289, 0.973, 13.2], [5.156, 7.943, 11.717], [3.177, 9.183, 12.528], [2.518, 7.0, 16.098], [9.033, 10.352, 16.685], [2.628, 1.794, 19.169], [7.956, 5.568, 17.663], [2.111, 4.608, 14.614], [5.726, 1.945, 12.491], [9.088, 7.358, 16.484], [2.125, 0.645, 15.177], [5.15, 1.208, 15.059], [9.687, 5.67, 12.754], [9.318, 4.306, 19.536], [8.318, 1.395, 14.534], [4.33, 8.72, 17.019], [0.776, 4.6, 11.79], [8.47, 10.279, 10.423], [6.123, 7.029, 13.751]]}, "run_times": ["melt and quench of 2 cells with the learned potential PET-MAD, 64 runs (162 atoms): 2,010 to 5,324 s each on 4 vCPUs (AMD EPYC, Intel Xeon).", "r²SCAN relaxation, 127 runs (162 atoms): 122 to 1,111 s each on 16 vCPUs (AMD EPYC, Intel Xeon).", "HSE06 single point, 4 runs (162 atoms): 418 to 564 s each on 16 vCPUs (AMD EPYC)."]}